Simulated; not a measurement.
{"material": "I4/mmm WSi₂(101) on P4₂/mnm TaO₂(100)", "family": "joints between two conductors", "design": {"substrate": "TaO2", "film": "WSi2", "fit": 1}, "method": "One abrupt interface between two stoichiometric slabs in vacuum, at 0 K, with the film strained to the substrate. Indices are on the axes of each space group's standard setting. Each crystal was relaxed beforehand in r²SCAN+rVV10 in VASP. The learned potential PET-MAD ranked its faces and endings, and with D3 chose the arrangement, and but for magnetic metals and some other magnets set the film's thinning and inner displacements and each slab's far face, which DFT holds as they are. r²SCAN+rVV10 in our DFT code (PAW, 480 eV, dipole correction) relaxed up to 6 Å on each side of the interface, and the same atoms of each slab alone, for up to three pairs of endings. The values are those of the pair with the highest work of separation less the cost of its two cuts, which is the potential's less what the bare slabs gain in DFT.", "check_against_measurements": {"summary": "The works were compared with published values for 30 pairs. The 6 pairs of solid elements, whose values rest on estimated surface energies, were 0.27 J/m² off (root mean square), but the 24 of a metal on a carbide, nitride or boride, mostly measured as liquid drops and then raised by 28% (the median by which the solid metals' calculated surface energies exceed their liquids' measured surface tensions), were 1.3 J/m² too high on average, and their differences hardly beat predicting none (1.15 against 1.26 J/m²). The work functions of 41 faces, nearly all of elements, were 0.31 eV off, and 0.11 eV too low on average. Works between other compounds, and the distance, are unchecked. About a fifth of the library was added after this comparison: most of its magnets, ordered alloys and semimetals, every crystal of over 24 atoms, and those with Pr, Nd or a noble gas.", "properties": {"work of separation": {"bar": "missed, with an error in a change of 1.18 J/m², against a bar of 0.45 and 1.44 for predicting no change", "least_change_taken_as_resolved": "1.45 J/m²"}, "contact potential": {"bar": "missed, with an error in a change of 0.41 eV, against a bar of 0.30 and 0.82 for predicting no change", "least_change_taken_as_resolved": "0.45 eV"}}}, "warnings": ["Nothing tests how far the two crystals would react in time, or whether this interface could be grown. Other faces, endings or oxygen contents can give very different values."], "caution": "Some of these results are doubtful; see the notes after them.", "substrate": {"formula": "TaO2", "space_group": "P4_2/mnm", "lattice_lengths_A": [4.948, 4.948, 2.853], "face": "(100)", "cells_in_the_ending": 1, "outer_planes_before_relaxing": "O, Ta at 1.1 Å, O at 2.1 Å, O at 2.5 Å", "on_the_relaxed_bare_face": "each element's outermost atom lies at a depth of 0.0 Å for O and 1.4 Å for Ta", "bare_work_function_eV": 4.45}, "film": {"formula": "WSi2", "space_group": "I4/mmm", "lattice_lengths_A": [3.204, 3.204, 7.795], "face": "(101)", "cells_in_the_ending": 1, "outer_planes_before_relaxing": "Si, W at 1.0 Å, Si at 2.0 Å, Si at 3.0 Å", "on_the_relaxed_bare_face": "each element's outermost atom lies at a depth of 0.0 Å for Si and 0.9 Å for W", "note": "The lattice lengths are the unstrained crystal's, and the bare levels the strained film's.", "bare_work_function_eV": 5.18}, "fit": "6 cells of WSi₂(101) on 6 of TaO₂(100), with [10-1] along [001], in 84.7 Å² and 162 atoms; the film is strained by +3.0% and +1.6% in the plane and −0.9% along its normal", "values": {"work_of_separation_J_per_m2": 1.44, "shortest_distance_across_A": 1.69, "contact_potential_eV": 0.72}, "standard_errors": {}, "definitions": {"work_of_separation_J_per_m2": "The energy to part the interface into two relaxed slabs, with the film still strained.", "shortest_distance_across_A": "The shortest distance between an atom of the substrate and one of the film.", "contact_potential_eV": "The film's work function less the substrate's, on the bare faces that join."}, "search": ["the learned potential PET-MAD, with D3's dispersion, relaxed 32 placings, and has a work of separation of 1.43 J/m² for this one", "TaO₂ ends, before relaxing and in one cell of its face, in O, Ta at 1.1 Å, O at 2.1 Å, O at 2.5 Å", "WSi₂ ends, before relaxing and in one cell of its face, in Si, W at 1.0 Å, Si at 2.0 Å, Si at 3.0 Å"], "other_endings": [], "bonding": "shortest distance across 1.69 Å (Si–O, the film's atom first); contacts within 1.17 times their covalent radii and 0.7 Å of both atoms' shortest: Si–O 4.7 per nm² at 1.69–1.75 Å, W–O 3.5 per nm² at 2.13–2.43 Å, Si–Ta 4.7 per nm² at 2.48–2.79 Å, W–Ta 3.5 per nm² at 2.93–3.04 Å", "structure": {"cell_A": [[8.56, 0.0, 0.0], [0.0, 9.896, 0.0], [0.0, 0.0, 38.4]], "symbols": "O Ta O O Ta O O Ta O O Ta O O Ta O O Ta O O Ta O O Ta O O Ta O O Ta O O Ta O O Ta O O Ta O O Ta O O Ta O O Ta O O Ta O O Ta O O Ta O O Ta O O Ta O O Ta O O Ta O O Ta O O Ta O O Ta O O Ta O O Ta O O Ta O O Ta O Si W Si Si W Si Si W Si Si W Si Si W Si Si W Si Si W Si Si W Si Si W Si Si W Si Si W Si Si W Si Si W Si Si W Si Si W Si Si W Si Si W Si Si W Si Si W Si Si W Si Si W Si Si W Si Si W Si Si W Si", "substrate_atoms": 90, "positions_from_the_learned_potential_A": [[1.43, 0.39, 7.48], [0.0, 9.84, 8.72], [1.43, 3.62, 9.41], [8.56, 1.28, 10.07], [1.43, 2.45, 11.1], [8.56, 3.62, 12.07], [1.42, 1.1, 12.52], [0.0, 0.0, 13.56], [1.42, 3.83, 14.55], [8.52, 1.4, 14.96], [1.29, 2.42, 16.1], [0.05, 3.65, 17.06], [1.32, 1.05, 17.53], [8.41, 0.01, 18.67], [1.39, 3.42, 19.37], [1.43, 5.33, 7.48], [0.0, 4.9, 8.72], [1.43, 8.56, 9.41], [8.56, 6.23, 10.07], [1.43, 7.4, 11.1], [8.56, 8.56, 12.07], [1.42, 6.05, 12.52], [0.0, 4.95, 13.56], [1.42, 8.79, 14.53], [0.04, 6.36, 14.94], [1.43, 7.43, 16.1], [8.53, 8.59, 16.96], [1.41, 6.04, 17.48], [0.1, 5.01, 18.71], [1.54, 8.71, 18.97], [4.28, 0.39, 7.48], [2.86, 9.84, 8.72], [4.28, 3.62, 9.41], [2.85, 1.28, 10.07], [4.28, 2.45, 11.1], [2.85, 3.62, 12.07], [4.28, 1.1, 12.52], [2.85, 0.0, 13.56], [4.26, 3.81, 14.48], [2.84, 1.43, 15.04], [4.39, 2.49, 15.98], [2.83, 3.45, 16.89], [4.35, 1.15, 17.43], [3.04, 0.11, 18.52], [4.31, 3.52, 19.24], [4.28, 5.33, 7.48], [2.86, 4.9, 8.72], [4.28, 8.56, 9.41], [2.85, 6.23, 10.07], [4.28, 7.4, 11.1], [2.85, 8.56, 12.07], [4.28, 6.05, 12.52], [2.85, 4.95, 13.56], [4.28, 8.75, 14.47], [2.83, 6.34, 14.96], [4.16, 7.44, 15.99], [2.91, 8.68, 16.88], [4.17, 6.08, 17.43], [2.95, 4.77, 18.46], [4.3, 8.53, 19.19], [7.14, 0.39, 7.48], [5.71, 9.84, 8.72], [7.14, 3.62, 9.41], [5.7, 1.28, 10.07], [7.13, 2.45, 11.1], [5.7, 3.62, 12.07], [7.13, 1.1, 12.52], [5.71, 0.0, 13.56], [7.14, 3.85, 14.55], [5.73, 1.4, 14.97], [7.16, 2.51, 16.09], [5.63, 3.71, 16.87], [7.18, 1.1, 17.45], [5.69, 9.76, 18.39], [7.02, 3.72, 19.0], [7.14, 5.33, 7.48], [5.71, 4.9, 8.72], [7.14, 8.56, 9.41], [5.7, 6.23, 10.07], [7.13, 7.4, 11.1], [5.7, 8.56, 12.07], [7.13, 6.05, 12.52], [5.71, 4.95, 13.56], [7.14, 8.76, 14.51], [5.7, 6.38, 15.03], [7.27, 7.37, 16.06], [5.72, 8.44, 16.8], [7.21, 5.97, 17.43], [5.58, 5.06, 18.49], [7.08, 8.33, 19.03], [7.78, 0.74, 30.92], [5.27, 0.74, 30.04], [7.08, 2.39, 29.15], [0.37, 0.74, 28.17], [6.47, 0.74, 27.15], [8.29, 2.39, 26.2], [5.86, 2.39, 25.23], [7.65, 0.73, 24.28], [5.2, 0.74, 23.24], [7.1, 2.38, 22.38], [4.49, 9.1, 21.22], [6.46, 0.84, 20.53], [3.5, 2.39, 30.92], [0.99, 2.39, 30.04], [2.8, 4.04, 29.15], [4.65, 2.39, 28.17], [2.19, 2.39, 27.15], [4.01, 4.04, 26.2], [1.6, 4.04, 25.25], [3.42, 2.39, 24.23], [0.96, 2.4, 23.32], [2.83, 4.04, 22.22], [0.27, 0.74, 21.47], [2.0, 1.97, 20.15], [7.78, 4.04, 30.92], [5.27, 4.04, 30.04], [7.08, 5.69, 29.15], [0.37, 4.04, 28.17], [6.47, 4.04, 27.15], [8.29, 5.69, 26.2], [5.86, 5.7, 25.22], [7.68, 4.03, 24.28], [5.21, 4.05, 23.21], [7.1, 5.7, 22.38], [4.58, 2.45, 21.21], [6.6, 3.96, 20.64], [3.5, 5.69, 30.92], [0.99, 5.69, 30.04], [2.8, 7.34, 29.15], [4.65, 5.69, 28.17], [2.19, 5.69, 27.15], [4.01, 7.34, 26.2], [1.59, 7.34, 25.24], [3.42, 5.68, 24.25], [0.97, 5.66, 23.34], [2.84, 7.34, 22.29], [0.4, 4.06, 21.46], [2.04, 5.82, 20.54], [7.78, 7.33, 30.92], [5.27, 7.34, 30.04], [7.08, 8.99, 29.15], [0.37, 7.34, 28.17], [6.47, 7.34, 27.15], [8.29, 8.99, 26.2], [5.85, 8.98, 25.22], [7.67, 7.34, 24.28], [5.21, 7.37, 23.16], [7.01, 8.94, 22.23], [4.73, 5.7, 21.28], [6.86, 6.95, 20.07], [3.5, 8.98, 30.92], [0.99, 8.99, 30.04], [2.8, 0.74, 29.15], [4.65, 8.99, 28.17], [2.19, 8.99, 27.15], [4.01, 0.74, 26.2], [1.58, 0.74, 25.24], [3.41, 9.0, 24.24], [0.91, 8.98, 23.33], [2.8, 0.81, 22.3], [0.32, 7.25, 21.54], [1.87, 8.95, 20.65]], "relaxed_positions_A": [[1.43, 0.39, 7.48], [0.0, 9.84, 8.72], [1.43, 3.62, 9.41], [8.56, 1.28, 10.07], [1.43, 2.45, 11.1], [8.56, 3.62, 12.07], [1.42, 1.1, 12.52], [0.0, 0.0, 13.56], [1.41, 3.87, 14.55], [8.53, 1.42, 14.95], [1.3, 2.4, 16.1], [0.06, 3.62, 17.06], [1.35, 1.03, 17.48], [8.37, -0.03, 18.63], [1.37, 3.33, 19.42], [1.43, 5.33, 7.48], [0.0, 4.9, 8.72], [1.43, 8.56, 9.41], [8.56, 6.23, 10.07], [1.43, 7.4, 11.1], [8.56, 8.56, 12.07], [1.42, 6.05, 12.52], [0.0, 4.95, 13.56], [1.42, 8.82, 14.54], [0.01, 6.37, 14.95], [1.44, 7.4, 16.1], [8.53, 8.55, 16.97], [1.44, 6.03, 17.48], [0.2, 4.95, 18.71], [1.56, 8.71, 19.0], [4.28, 0.39, 7.48], [2.86, 9.84, 8.72], [4.28, 3.62, 9.41], [2.85, 1.28, 10.07], [4.28, 2.45, 11.1], [2.85, 3.62, 12.07], [4.28, 1.1, 12.52], [2.85, 0.0, 13.56], [4.27, 3.84, 14.51], [2.84, 1.44, 15.01], [4.4, 2.49, 15.99], [2.83, 3.45, 16.86], [4.32, 1.09, 17.35], [3.05, 0.12, 18.53], [4.28, 3.4, 19.17], [4.28, 5.33, 7.48], [2.86, 4.9, 8.72], [4.28, 8.56, 9.41], [2.85, 6.23, 10.07], [4.28, 7.4, 11.1], [2.85, 8.56, 12.07], [4.28, 6.05, 12.52], [2.85, 4.95, 13.56], [4.28, 8.79, 14.5], [2.85, 6.37, 14.95], [4.18, 7.44, 16.02], [2.9, 8.64, 16.88], [4.2, 6.04, 17.41], [2.94, 4.74, 18.47], [4.28, 8.56, 19.19], [7.14, 0.39, 7.48], [5.71, 9.84, 8.72], [7.14, 3.62, 9.41], [5.7, 1.28, 10.07], [7.13, 2.45, 11.1], [5.7, 3.62, 12.07], [7.13, 1.1, 12.52], [5.71, 0.0, 13.56], [7.15, 3.88, 14.56], [5.73, 1.42, 14.95], [7.14, 2.5, 16.08], [5.64, 3.68, 16.92], [7.19, 1.13, 17.46], [5.7, 9.81, 18.43], [7.05, 3.81, 19.08], [7.14, 5.33, 7.48], [5.71, 4.9, 8.72], [7.14, 8.56, 9.41], [5.7, 6.23, 10.07], [7.13, 7.4, 11.1], [5.7, 8.56, 12.07], [7.13, 6.05, 12.52], [5.71, 4.95, 13.56], [7.14, 8.82, 14.54], [5.72, 6.38, 15.03], [7.24, 7.32, 16.12], [5.72, 8.45, 16.83], [7.19, 5.98, 17.5], [5.53, 5.02, 18.55], [7.06, 8.32, 19.08], [7.82, 0.62, 30.98], [5.31, 0.63, 30.1], [7.11, 2.28, 29.21], [0.41, 0.63, 28.23], [6.5, 0.63, 27.21], [8.32, 2.28, 26.26], [5.87, 2.28, 25.29], [7.69, 0.63, 24.34], [5.22, 0.63, 23.26], [7.1, 2.28, 22.44], [4.52, 8.94, 21.27], [6.56, 0.79, 20.59], [3.54, 2.27, 30.98], [1.03, 2.27, 30.1], [2.83, 3.92, 29.21], [4.69, 2.28, 28.23], [2.22, 2.28, 27.21], [4.04, 3.93, 26.26], [1.62, 3.92, 25.3], [3.44, 2.28, 24.29], [1.0, 2.29, 23.37], [2.82, 3.91, 22.24], [0.27, 0.65, 21.56], [2.0, 1.91, 20.21], [7.82, 3.92, 30.98], [5.31, 3.92, 30.1], [7.11, 5.57, 29.21], [0.41, 3.93, 28.23], [6.5, 3.93, 27.21], [8.32, 5.58, 26.26], [5.88, 5.58, 25.27], [7.7, 3.92, 24.35], [5.22, 3.93, 23.27], [7.07, 5.56, 22.4], [4.57, 2.33, 21.23], [6.55, 3.83, 20.71], [3.54, 5.57, 30.98], [1.03, 5.57, 30.1], [2.83, 7.22, 29.21], [4.69, 5.58, 28.23], [2.22, 5.58, 27.21], [4.04, 7.23, 26.26], [1.62, 7.22, 25.3], [3.44, 5.57, 24.3], [0.99, 5.54, 23.38], [2.84, 7.24, 22.35], [0.38, 3.94, 21.54], [2.04, 5.72, 20.63], [7.82, 7.22, 30.98], [5.31, 7.22, 30.1], [7.11, 8.87, 29.21], [0.41, 7.23, 28.23], [6.5, 7.23, 27.21], [8.32, 8.88, 26.26], [5.88, 8.88, 25.28], [7.69, 7.24, 24.33], [5.23, 7.25, 23.24], [7.01, 8.85, 22.3], [4.69, 5.6, 21.3], [6.7, 7.14, 20.27], [3.54, 8.87, 30.98], [1.03, 8.87, 30.1], [2.83, 0.63, 29.21], [4.69, 8.88, 28.23], [2.22, 8.88, 27.21], [4.04, 0.63, 26.26], [1.61, 0.63, 25.3], [3.43, 8.88, 24.31], [0.95, 8.87, 23.37], [2.8, 0.68, 22.35], [0.29, 7.14, 21.6], [1.83, 8.83, 20.67]], "largest_force_eV_per_A": 0.074}, "notes_on_the_results": {"warnings": ["Alone, the slab of TaO₂ has rearranged, moving an atom of O by 1.2 Å. Its bare levels are that slab's, and the work is measured against it."]}, "run_times": ["structure search with the learned potential PET-MAD and D3 (162 atoms): 343 s on 16 vCPUs (AMD EPYC).", "r²SCAN+rVV10 relaxation of a slab in our DFT code, 3 runs (72 to 162 atoms): 102 to 654 s each on 16 vCPUs (AMD EPYC, Intel Xeon).", "r²SCAN+rVV10 single point of a slab in our DFT code, 3 runs (72 to 162 atoms): 30 to 288 s each on 16 vCPUs (AMD EPYC, Intel Xeon)."]}